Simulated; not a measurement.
{"formula": "LiLa4NiO8", "space_group": "Cmmm", "property": "Bader charges", "method": {"name": "r²SCAN+U (U = 2.4 eV on Ni), with Bader's analysis of the density", "program": "our DFT code", "known_error": "In our tests on over 100 crystals, our DFT code's and VASP's mean charges of an element differed by 0.01 e in the median, and by about 0.3 e at most, in perchlorates, where our DFT code's match a calculation with all the electrons."}, "notes": ["Sites are numbered by element in the order of the structure's list, and are given only where an element's atoms differ by 0.05 e or more.", "A Bader charge is not an oxidation state: in a salt it's usually smaller, and in an alloy it also counts how the atoms share the space.", "Our own script averages the atoms' charges, and gives any maximum of the density on a bond between two like atoms of a non-metal or metalloid to those atoms.", "The remaining notes are on the crystal's structure and ground state.", "In our tests on oxides, the gap in r²SCAN with a U missed measured ones by 0.5 eV on average, and was about as often too wide as too narrow.", "r²SCAN+U can choose the wrong magnetic order, or give one to a crystal that really has none."], "values": {"mean_charges_e": {"Li": 0.89, "La": 2.11, "Ni": 1.38, "O": -1.34}, "charges_of_unlike_sites_e": {"O1": -1.41, "O2": -1.38, "O3": -1.28}, "mean_basin_volumes_Å3": {"Li": 2.6, "La": 17.6, "Ni": 7.2, "O": 12.7}}, "structure": {"cell": {"a": 5.312, "b": 12.866, "c": 5.315}, "sites": [["Li", "2a", 0, 0, 0], ["La", "4i", 0, 0.3628, 0], ["La", "4j", 0, 0.1364, 0.5], ["Ni", "2c", 0.5, 0, 0.5], ["O", "4i", 0, 0.1799, 0], ["O", "4j", 0, 0.3244, 0.5], ["O", "8o", 0.2543, 0, 0.2565]], "relaxed_in": "r²SCAN+U (U = 2.4 eV on Ni)", "starting_structure": "a calculated one from the Materials Project"}, "ground_state": {"method": "r²SCAN+U", "program": "our DFT code", "energy_above_hull_meV_per_atom": 0, "magnetic_order": "antiferromagnetic"}, "run_times": {"this_property": ["Our DFT code, r²SCAN+U single point with Bader charges (28 atoms, 150 k-points, spin-polarised): 53 s on 16 vCPUs (AMD EPYC)."]}}